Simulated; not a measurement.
{"formula": "Cr2O3", "space_group": "R-3c", "property": "the electronic and static permittivities, Born charges and optical vibrations at Γ", "method": {"name": "the dielectric response, starting from the crystal as relaxed in r²SCANh", "program": "our DFT code", "run_in": "r²SCAN, with HSE06's ε∞", "as_run": ["A magnet's response isn't set up here in r²SCANh, so the crystal was relaxed again in r²SCAN. Its cell is then 0.3% larger, and its gap on the k-mesh is 2.59 eV."], "in_general": "Perturbation theory gives the electronic permittivity and, except in most magnets, the Born charges. Where it can't take the ground state's functional, another stands in. Harmonic vibrations give the ions' part. Against measurements, r²SCAN's electronic permittivity was typically 5% off (HSE06's 2%), at worst 31% high or 66% low, and the top frequency 3%. Across 120 crystals, r²SCAN's static permittivity was typically 4% off below 20, and 21% above. Our DFT code gives the electrons' response and force constants. A repeat uses VASP. Our own scripts take slopes where runs give only forces or Berry phases, impose symmetry and sum rules, find the modes, and apply Gonze and Lee's formulas.", "caveats": ["Our DFT code calculated the vibrations at Γ and the Born charges in r²SCAN, from the forces and the Berry phases with atoms moved, for the relaxed crystal, in its magnetic order. Perturbation theory here doesn't take that functional with spin, so the electronic permittivity is HSE06's, on the same structure. In our tests HSE06's electronic permittivity was 5% below the measured one in MnO, and 7 to 25% below PBEsol+U's in four oxides."]}, "notes": ["A magnet's response isn't set up here in r²SCANh, so the crystal was relaxed again in r²SCAN. Its cell is then 0.3% larger, and its gap on the k-mesh is 2.59 eV.", "Our DFT code calculated the vibrations at Γ and the Born charges in r²SCAN, from the forces and the Berry phases with atoms moved, for the relaxed crystal, in its magnetic order. Perturbation theory here doesn't take that functional with spin, so the electronic permittivity is HSE06's, on the same structure. In our tests HSE06's electronic permittivity was 5% below the measured one in MnO, and 7 to 25% below PBEsol+U's in four oxides."], "values": {"electronic_permittivity": "5.26 (in HSE06, on the structure from r²SCAN)", "static_permittivity": 10.3, "refractive_index": "2.295 (in HSE06, on the structure from r²SCAN)", "birefringence": "0.045 (in HSE06, on the structure from r²SCAN)", "lowest_optical_vibration_at_Γ_in_cm⁻¹": "259 (in r²SCAN)", "highest_vibration_at_Γ_without_the_longitudinal_shift_in_cm⁻¹": "671 (in r²SCAN)", "highest_vibration_at_Γ_with_the_longitudinal_shift_in_cm⁻¹": 747}, "structure": {"cell": {"a": 4.946, "c": 13.593}, "sites": [["Cr", "12c", 0, 0, 0.1527], ["O", "18e", 0.3061, 0, 0.25]], "relaxed_in": "r²SCANh", "starting_structure": "a measured one from the Crystallography Open Database"}, "notes_on_the_results": {"notes": ["Electronic permittivity ε∞, with the ions held: 5.20 in the plane of a and b and 5.40 along c, with a mean of 5.26. Well below the gap and above the vibrations, the mean gives a refractive index of 2.295, and the birefringence is 0.045, with the higher index for a field along c.", "Born charges in e, as means over directions: Cr +3.18, O −2.12 (principal values −2.89, −2.41 and −1.05).", "Static permittivity, with the ions free and the cell held: 9.68 in the plane of a and b and 11.5 along c, with a mean of 10.3. Of the 5.03 that the ions add to the mean, 2.42 comes from the vibration at 526 cm⁻¹ (kinetic energy 78% O and 22% Cr), 1.53 from that at 525 cm⁻¹ (84% O and 16% Cr) and 0.51 from that at 614 cm⁻¹ (92% O). The lowest vibration that adds 0.1 or more is at 405 cm⁻¹ (85% O and 15% Cr), and adds 0.51. The polar vibrations' mean frequency, weighted by what each adds and taken over inverse squares, is 515 cm⁻¹.", "Optical vibrations at Γ, without the longitudinal shift, run from 259 to 671 cm⁻¹, and number 27. The lowest one's kinetic energy is 96% Cr, and the highest one's 100% O. With the field that a long polar wave brings, the highest frequency in any direction is 747 cm⁻¹, and that vibration's kinetic energy is 72% O and 28% Cr.", "For comparison, the crystal was relaxed again and calculated wholly in PBEsol, with a U of 2.8 eV on Cr. Its volume there is 0.2% larger. That gives a mean electronic permittivity of 6.67 and a static one of 11.2, with the lowest vibration at 257 cm⁻¹."]}, "run_times": {"this_calculation": ["Our DFT code, r²SCAN single point, 2 runs (10 atoms, spin-polarised): 9 s (100 k-points) and 18 s (432 k-points) on 4 vCPUs (AMD EPYC).", "Our DFT code, r²SCAN relaxation (10 atoms, 100 k-points, spin-polarised, 4 steps): 23 s on 4 vCPUs (AMD EPYC).", "Our DFT code, r²SCAN single point with band energies (10 atoms, 432 k-points, bands at 92 k-points, spin-polarised): 11 s on 16 vCPUs (AMD EPYC).", "Our DFT code, r²SCAN single point with band energies, 2 runs (10 atoms, 432 k-points, spin-polarised): 23 s (bands at 12 k-points) and 24 s (bands at 31 k-points) on 4 vCPUs (AMD EPYC).", "Our DFT code, r²SCAN finite-difference Γ-point phonons with their ground state (10 atoms, 196 k-points, spin-polarised): 94 s on 16 vCPUs (AMD EPYC).", "Our DFT code, r²SCAN single point with Berry-phase polarisation (10 atoms, 6×6×6 k-mesh, spin-polarised): 25 s on 4 vCPUs (AMD EPYC).", "Our DFT code, r²SCAN single point with Berry-phase polarisation, 5 runs (10 atoms, 6×6×6 k-mesh, spin-polarised): 20 to 47 s each on 16 vCPUs, summing to 2.7 min.", "Our DFT code, HSE06 single point (10 atoms, 4×4×4 k-mesh, spin-polarised): 27 s on 16 vCPUs (Intel Xeon).", "Our DFT code, HSE06 DFPT permittivity and Born charges with their ground state (10 atoms, 4×4×4 k-mesh, spin-polarised): 4.0 min on 16 vCPUs (Intel Xeon).", "Our DFT code, PBEsol+U single point, 2 runs (10 atoms, spin-polarised): 5 s (100 k-points) and 16 s (432 k-points) on 4 vCPUs (AMD EPYC).", "Our DFT code, PBEsol+U relaxation (10 atoms, 100 k-points, spin-polarised, 5 steps): 15 s on 4 vCPUs (AMD EPYC).", "Our DFT code, PBEsol+U single point with band energies, 3 runs (10 atoms, 432 k-points, spin-polarised): from 16 s (bands at 31 k-points) to 25 s (bands at 92 k-points) on 4 vCPUs (AMD EPYC), summing to 63 s.", "Our DFT code, PBEsol+U DFPT Γ-point phonons, permittivity and Born charges with their ground state (10 atoms, 196 k-points, spin-polarised): 3.3 min on 16 vCPUs (Intel Xeon).", "Together these used 3.5 vCPU-hours."]}}